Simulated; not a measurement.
{"formula": "CuInCr4Se8", "space_group": "F-43m", "property": "lattice thermal conductivity", "of": {"temperature_K": 600}, "method": {"name": "the phonons' Boltzmann equation with three-phonon, four-phonon and isotope scattering but none by spins, and wave-like tunnelling between branches, on forces from r²SCAN", "program": "The DFT code, phono3py 4.13 and FourPhonon 1.3, with our own scripts for the force constants", "known_error": "In our test of r²SCAN near 300 K on 44 crystals that are bonded in three dimensions, it lay typically 13% above single crystals' measured values and 50% above polycrystals', and one in ten was off by a factor of 2. None of those was a metal or a magnet, or held hydrogen."}, "notes": ["The crystal is taken as perfectly ordered, and any mixing of its elements on one kind of site, as in a solid solution, would usually lower the conductivity, and greatly if their masses differ widely.", "The conductivity is a mean over directions, for the perfect lattice as it is at 0 K, whether or not that survives to this temperature.", "The force constants were fitted to the forces in 56 randomly displaced supercells, without the long-range forces of Born charges, for which the crystal's gap in r²SCAN is too narrow.", "The forces are those of the ferromagnetic state that was calculated, at 0 K. Heat that the spins carry is left out, and so is their scattering of phonons. That scattering would lower the lattice's part, above all where the spins are disordered. In our test at 300 K, MnF₂, MnO and MnTe, and NiO and Fe₂O₃ with a U, came out at 0.7 to 1.4 times their measured conductivities, but Cr₂O₃ at 3.4 times.", "The strongest bonds set the cubic forces' share, which says little of a loosely held atom.", "The carriers' medians are weighted by the heat that each mode carries, and that of the free path needn't be the product of the other two. These medians follow whichever modes still carry the heat, so more scattering can raise them.", "Branches are counted from the lowest at each wavevector.", "The phonons' mesh has 729 wavevectors, and a listed mode's share of the heat is that of all its equivalent wavevectors together. The modes nearest Γ also stand for the longer waves that the mesh misses, so their shares, and those of the lowest frequencies, depend on the mesh.", "Tunnelling between branches is in the conductivity, and is left out of the shares of the heat and of the medians.", "The grains' walls are taken to scatter every phonon.", "An element's sites are numbered in the order in which the structure lists them.", "The heat capacity and the diffusivity too are the vibrations' alone.", "Wavevectors q are in the reciprocal axes of the conventional cell.", "The remaining notes are on the crystal's structure and ground state.", "r²SCAN can choose the wrong magnetic order, or give one to a crystal that really has none."], "caution": "The crystal's structure or ground state is in some doubt; see the notes after the results.", "values": {"conductivity_W_per_m_K": 3.4, "isotopically_pure_conductivity_W_per_m_K": 3.5, "conductivity_in_100_nm_grains_W_per_m_K": 2.3, "frequency_below_which_heat_is_carried_in_100_nm_grains_cm-1": {"50%": 52, "90%": 118}, "percent_of_heat_by_the_lowest_three_branches_in_100_nm_grains": 78, "lattice_thermal_diffusivity_mm2_per_s": 1.8, "isochoric_heat_capacity_MJ_per_m3_K": 1.9, "heat_carriers": {"median_free_path_nm": 39, "median_speed_km_per_s": 2.3, "median_lifetime_ps": 15, "percent_of_heat_capacity_that_carries_half_the_heat": 0.86}, "frequency_below_which_heat_is_carried_cm-1": {"50%": 43, "90%": 101}, "percent_of_heat_by_frequency_cm-1": {"0 to 20": 20, "20 to 40": 28, "40 to 60": 28, "60 to 80": 12, "80 to 100": 3, "100 to 120": 4, "120 to 140": 3, "over 140": 3}, "percent_of_heat_by_branch": {"1": 32, "2": 34, "3": 20, "4": 1, "5": 1, "6": 0, "7 to 42": 11}, "modes_that_carry_the_most_heat": [{"branch": 2, "at": "q = (1/9, 1/9, 1/9)", "equivalent_wavevectors": 8, "frequency_cm-1": 14, "speed_km_per_s": 2.2, "lifetime_ps": 130, "percent_of_heat": 5.7}, {"branch": 1, "at": "q = (1/9, 1/9, 1/9)", "equivalent_wavevectors": 8, "frequency_cm-1": 14, "speed_km_per_s": 2.2, "lifetime_ps": 130, "percent_of_heat": 5.7}, {"branch": 3, "at": "q = (1/9, 1/9, 1/9)", "equivalent_wavevectors": 8, "frequency_cm-1": 29, "speed_km_per_s": 4.7, "lifetime_ps": 27, "percent_of_heat": 5.1}, {"branch": 1, "at": "q = (2/9, 0, 0)", "equivalent_wavevectors": 6, "frequency_cm-1": 18, "speed_km_per_s": 2.6, "lifetime_ps": 100, "percent_of_heat": 4.1}, {"branch": 2, "at": "q = (2/9, 0, 0)", "equivalent_wavevectors": 6, "frequency_cm-1": 18, "speed_km_per_s": 2.6, "lifetime_ps": 100, "percent_of_heat": 4.1}, {"branch": 3, "at": "q = (1/3, 1/9, 1/9)", "equivalent_wavevectors": 24, "frequency_cm-1": 52, "speed_km_per_s": 4.3, "lifetime_ps": 9.2, "percent_of_heat": 3.0}, {"branch": 2, "at": "q = (1/3, 1/9, 1/9)", "equivalent_wavevectors": 24, "frequency_cm-1": 29, "speed_km_per_s": 2.4, "lifetime_ps": 28, "percent_of_heat": 2.8}, {"branch": 1, "at": "q = (1/3, 1/9, 1/9)", "equivalent_wavevectors": 24, "frequency_cm-1": 28, "speed_km_per_s": 2.5, "lifetime_ps": 24, "percent_of_heat": 2.7}], "heat_capacity_weighted_anharmonic_linewidth_percent_of_frequency": 2.3, "cubic_forces_at_classical_thermal_displacements_percent_of_harmonic": 24, "four_phonon_percent_of_heat_carrying_phonons_scattering": 13, "tunnelling_percent_of_conductivity": 7}, "structure": {"cell": {"a": 10.637}, "sites": [["Cu", "4a", 0, 0, 0], ["In", "4c", 0.25, 0.25, 0.25], ["Cr", "16e", 0.6295, 0.6295, 0.6295], ["Se", "16e", 0.3892, 0.3892, 0.3892], ["Se", "16e", 0.8667, 0.8667, 0.8667]], "relaxed_in": "r²SCAN", "starting_structure": "a calculated one from the Materials Project"}, "ground_state": {"method": "r²SCAN", "program": "dft", "energy_above_hull_meV_per_atom": 0, "magnetic_order": "ferromagnetic"}, "notes_on_the_results": {"notes": ["The conductivity would be 15% higher without four-phonon scattering, and 1% lower in the relaxation-time approximation.", "Our own correction for the longest sound waves, which phono3py's mesh samples poorly, gives 13% of the conductivity.", "Tunnelling isn't calculated again for the mean values without four-phonon scattering, with one isotope of each element and in grains, but is held at 0.24 W/(m K).", "By the fitted force constants, the lowest optical mode at Γ is 87 cm⁻¹, with 49% of its kinetic energy on In and 41% on Se (27% on Se1 and 15% on Se2); and the lowest mode of the waves that double the cell, at L, is 50 cm⁻¹, moving the atoms mostly across the wavevector, with 64% of its kinetic energy on Se (34% on Se1 and 30% on Se2), 21% on Cr and 12% on In.", "A separate calculation of its harmonic spectrum, by frozen waves, found no imaginary mode at its own wavevectors.", "The remaining notes are on the crystal's structure and ground state.", "The gap depends on the magnetic order: on the k-points of the final runs in r²SCAN, an order with opposed spins at +7.5 meV per Cr has a gap about 0.6 eV wider than the given order's.", "Calculated moments can open a gap as narrow as this crystal's in one that is really a metal, as r²SCAN's do in TaSe₂, though a real gap may also be wider."]}, "run_times": {"this_property": ["Drawing of randomly displaced supercells: 1 s on 4 vCPUs (AMD EPYC).", "r²SCAN single point, 60 runs (spin-polarised): from 62 s (42 atoms, 24 k-points) to 3.4 min (70 atoms, 30 k-points) on 16 vCPUs (AMD EPYC), summing to 2.0 h.", "phono3py and FourPhonon, phonon Boltzmann transport with three-phonon scattering and randomly sampled four-phonon processes, after a fit of force constants to given forces (14 atoms, 729 three-phonon q-points): 74 s on 16 vCPUs (AMD EPYC).", "Together these used 33 vCPU-hours."]}}